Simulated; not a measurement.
{"formula": "CuAu6Ge", "space_group": "I4/mmm", "property": "Bader charges", "method": {"name": "r²SCAN, with Bader's analysis of the density", "program": "our DFT code", "known_error": "In our tests on over 100 crystals, our DFT code's and VASP's mean charges of an element differed by 0.01 e in the median, and by about 0.3 e at most, in perchlorates, where our DFT code's match a calculation with all the electrons."}, "notes": ["Sites are numbered by element in the order of the structure's list, and are given only where an element's atoms differ by 0.05 e or more.", "A Bader charge is not an oxidation state: in a salt it's usually smaller, and in an alloy it also counts how the atoms share the space.", "Our own script averages the atoms' charges, and gives any maximum of the density on a bond between two like atoms of a non-metal or metalloid to those atoms.", "Electrons between the atoms, as in an electride, count as an atom's unless the density has a maximum there.", "The values leave out spin–orbit coupling."], "structure": {"cell": {"a": 4.15, "c": 15.565}, "sites": [["Cu", "2a", 0, 0, 0], ["Au", "4e", 0, 0, 0.2487], ["Au", "8g", 0, 0.5, 0.1162], ["Ge", "2b", 0, 0, 0.5]], "relaxed_in": "r²SCAN", "starting_structure": "a calculated one from the Alexandria database"}, "values": {"mean_charges_e": {"Cu": 0.39, "Au": -0.14, "Ge": 0.48}, "charges_of_unlike_sites_e": {"Au1": -0.03, "Au2": -0.2}, "mean_basin_volumes_Å3": {"Cu": 11.3, "Au": 18.1, "Ge": 14.0}}, "ground_state": {"method": "r²SCAN", "program": "our DFT code", "energy_above_hull_meV_per_atom": 77, "magnetic_order": "none"}, "run_times": {"this_property": ["Our DFT code, r²SCAN single point with Bader charges (8 atoms, 800 k-points): 30 s on 4 vCPUs (AMD EPYC)."]}}